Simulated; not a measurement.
{"formula": "Cs2Th(NO3)6", "space_group": "P2_1/c", "property": "effective masses", "method": {"name": "r²SCAN without spin–orbit coupling or phonons, as the bare bands' conductivity masses, averaged over each edge's carriers at 300 K", "program": "The DFT code and BoltzTraP2 26.3.1"}, "notes": ["A carrier's mass is the harmonic mean over directions.", "The distance to the next band is the least at one k-point, among the states within 0.1 eV of the edge.", "A density-of-states mass gives the effective density of states at 300 K, and can lie under the conductivity mass where a band isn't parabolic.", "Values are capped at 50 mₑ. A heavier mass is only rough, and the interpolation's noise can make it far too light.", "In reality an actinide's 5f bands are much changed by spin–orbit coupling and by correlation, which are left out, so the figures for any edge that is made of them are only a rough guide.", "Coordinates of k are in the reciprocal axes of the conventional cell.", "The remaining notes are on the crystal's structure and ground state.", "The gap in r²SCAN is typically 20 to 30% too narrow, by our tests."], "caution": "Some of these results are doubtful; see the notes after them.", "values": {"electron_mass_mₑ": 26, "electron_masses_by_direction_mₑ": {"at 15° from the normal to the bc plane": 17, "along b": 22, "at 15° from c": "over 50"}, "electron_density_of_states_mass_mₑ": 14, "effective_density_of_conduction_states_at_300_K_per_cm3": 1.3e+21, "conduction_bottom_at": "Γ", "distance_to_the_next_conduction_band_eV": 0.0, "hole_mass_mₑ": "over 50", "hole_masses_by_direction_mₑ": {"along b": 38, "at 2° from c": 47, "at 2° from the normal to the bc plane": "over 50"}, "hole_density_of_states_mass_mₑ": 20, "effective_density_of_valence_states_at_300_K_per_cm3": 2.2e+21, "valence_top_at": "zone-boundary point k = (0.5, 0, 0)", "distance_to_the_next_valence_band_eV": 0.0}, "structure": {"cell": {"a": 8.278, "b": 7.236, "c": 15.675, "beta": 120.63}, "sites": [["Cs", "4e", 0.355, 0.2387, 0.3383], ["Th", "2a", 0, 0, 0], ["N", "4e", 0.115, 0.7387, 0.8913], ["N", "4e", 0.2051, 0.7467, 0.1758], ["N", "4e", 0.3353, 0.2444, 0.062], ["O", "4e", 0.0205, 0.6136, 0.3519], ["O", "4e", 0.0309, 0.7303, 0.1147], ["O", "4e", 0.1402, 0.6247, 0.8429], ["O", "4e", 0.1771, 0.7211, 0.9836], ["O", "4e", 0.2263, 0.2309, 0.5956], ["O", "4e", 0.282, 0.6078, 0.6654], ["O", "4e", 0.2955, 0.633, 0.2392], ["O", "4e", 0.3107, 0.0934, 0.0141], ["O", "4e", 0.4536, 0.1449, 0.5725]], "relaxed_in": "r²SCAN", "starting_structure": "a measured one from the Crystallography Open Database"}, "ground_state": {"method": "r²SCAN", "program": "dft", "energy_above_hull_meV_per_atom": 0, "magnetic_order": "none"}, "notes_on_the_results": {"notes": ["The conduction band comes within 0.02 eV of its bottom at the zone-boundary point k = (0.5, 0, 0) too.", "Electrons, whose edge lies at Γ: 17.1 mₑ at 15° from the normal to the bc plane, 22.3 along b and 75 at 15° from c, with a harmonic mean of 25.7. Their band comes within 0.02 eV of that edge at the zone-boundary point k = (0.5, 0, 0), where the gap counts as direct. Their density-of-states mass, with all bands and valleys, is 13.9 mₑ. At the edge's own wavevector, the next band lies 0.05 eV higher. Among the states within 0.1 eV of the edge, that vertical distance falls to zero.", "Holes, whose edge lies at the zone-boundary point k = (0.5, 0, 0): 37.7 mₑ along b, 46.9 at 2° from c and 130 at 2° from the normal to the bc plane, with a harmonic mean of 54. Their density-of-states mass, with all bands and valleys, is 19.8 mₑ. At the edge's own wavevector, the next band lies 0.03 eV lower. Among the states within 0.1 eV of the edge, that vertical distance falls to zero.", "The interpolation failed our checks on a uniform k-mesh of 80 points, so these masses are from one of 180, with any finer points near the band edges."], "on_the_method": {"known_error": "We have no test on bands as narrow as its electrons' and holes', whose masses depend strongly on the functional, and whose real carriers often hop as small polarons."}}, "run_times": {"this_property": ["r²SCAN single point with band energies, 10 runs (54 atoms, 18 k-points): from 19 s (bands at 28 k-points) to 2.7 min (bands at 320 k-points) on 16 vCPUs (AMD EPYC), summing to 14 min.", "BoltzTraP2, band interpolation and Boltzmann transport, 2 runs (54 atoms, 24 bands): 4 s (70 irreducible k-points) and 9 s (444 irreducible k-points) on 4 vCPUs (AMD EPYC).", "Together these used 3.6 vCPU-hours."]}}